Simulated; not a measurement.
{"material": "P6₃/mmc NbSe₂(0001) on P6₃/mmc Ti₃Al(0001)", "family": "joints between two conductors", "design": {"substrate": "Ti3Al", "film": "NbSe2", "fit": 1}, "method": "One abrupt interface between two stoichiometric slabs in vacuum, at 0 K, with the film strained to the substrate. Indices are on the axes of each space group's standard setting. Each crystal was relaxed beforehand in r²SCAN+rVV10 in VASP. The learned potential PET-MAD ranked its faces and endings, and with D3 chose the arrangement, and but for magnetic metals and some other magnets set the film's thinning and inner displacements and each slab's far face, which DFT holds as they are. r²SCAN+rVV10 in our DFT code (PAW, 480 eV, dipole correction) relaxed up to 6 Å on each side of the interface, and the same atoms of each slab alone, for up to three pairs of endings. The values are those of the pair with the highest work of separation less the cost of its two cuts, which is the potential's less what the bare slabs gain in DFT.", "check_against_measurements": {"summary": "The works were compared with published values for 30 pairs. The 6 pairs of solid elements, whose values rest on estimated surface energies, were 0.27 J/m² off (root mean square), but the 24 of a metal on a carbide, nitride or boride, mostly measured as liquid drops and then raised by 28% (the median by which the solid metals' calculated surface energies exceed their liquids' measured surface tensions), were 1.3 J/m² too high on average, and their differences hardly beat predicting none (1.15 against 1.26 J/m²). The work functions of 41 faces, nearly all of elements, were 0.31 eV off, and 0.11 eV too low on average. Works between other compounds, and the distance, are unchecked. About a fifth of the library was added after this comparison: most of its magnets, ordered alloys and semimetals, every crystal of over 24 atoms, and those with Pr, Nd or a noble gas.", "properties": {"work of separation": {"bar": "missed, with an error in a change of 1.18 J/m², against a bar of 0.45 and 1.44 for predicting no change", "least_change_taken_as_resolved": "1.45 J/m²"}, "contact potential": {"bar": "missed, with an error in a change of 0.41 eV, against a bar of 0.30 and 0.82 for predicting no change", "least_change_taken_as_resolved": "0.45 eV"}}}, "warnings": ["Nothing tests how far the two crystals would react in time, or whether this interface could be grown. Other faces, endings or oxygen contents can give very different values."], "substrate": {"formula": "Ti3Al", "space_group": "P6_3/mmc", "lattice_lengths_A": [5.74, 5.74, 4.624], "face": "(0001)", "cells_in_the_ending": 1, "outer_planes_before_relaxing": "Ti₃Al, Ti₃Al at 2.3 Å", "on_the_relaxed_bare_face": "each element's outermost atom lies at a depth of 0.0 Å for Al and 0.1 Å for Ti", "bare_work_function_eV": 4.36}, "film": {"formula": "NbSe2", "space_group": "P6_3/mmc", "lattice_lengths_A": [3.467, 3.467, 12.687], "face": "(0001)", "cells_in_the_ending": 1, "outer_planes_before_relaxing": "Se, Nb at 1.7 Å", "on_the_relaxed_bare_face": "each element's outermost atom lies at a depth of 0.0 Å for Se and 1.7 Å for Nb", "note": "The lattice lengths are the unstrained crystal's, and the bare levels the strained film's.", "bare_work_function_eV": 5.67}, "fit": "3 cells of NbSe₂(0001) on 1 of Ti₃Al(0001), with [01-10] along [11-20], in 28.5 Å² and 38 atoms; the film is strained by −4.4% and −4.4% in the plane and +2.7% along its normal", "values": {"work_of_separation_J_per_m2": 2.85, "shortest_distance_across_A": 2.47, "contact_potential_eV": 1.31}, "standard_errors": {}, "definitions": {"work_of_separation_J_per_m2": "The energy to part the interface into two relaxed slabs, with the film still strained.", "shortest_distance_across_A": "The shortest distance between an atom of the substrate and one of the film.", "contact_potential_eV": "The film's work function less the substrate's, on the bare faces that join."}, "search": ["the learned potential PET-MAD, with D3's dispersion, relaxed 32 placings, and has a work of separation of 2.99 J/m² for this one", "Ti₃Al ends, before relaxing and in one cell of its face, in Ti₃Al, Ti₃Al at 2.3 Å", "NbSe₂ ends, before relaxing and in one cell of its face, in Se, Nb at 1.7 Å"], "other_endings": [], "bonding": "shortest distance across 2.47 Å (Se–Al, the film's atom first); contacts within 1.17 times their covalent radii and 0.7 Å of both atoms' shortest: Se–Al 3.5 per nm² at 2.47 Å, Se–Ti 21.0 per nm² at 2.60–2.66 Å", "structure": {"cell_A": [[5.74, 0.0, 0.0], [-2.87, 4.971, 0.0], [0.0, 0.0, 34.56]], "symbols": "Ti Ti Ti Al Ti Ti Ti Al Ti Ti Ti Al Ti Ti Ti Al Ti Ti Ti Al Se Nb Se Se Nb Se Se Nb Se Se Nb Se Se Nb Se Se Nb Se", "substrate_atoms": 20, "positions_from_the_learned_potential_A": [[1.52, 0.87, 6.73], [2.87, 3.21, 6.73], [4.21, 0.88, 6.72], [-0.0, 3.31, 6.62], [1.42, 4.13, 8.95], [0.0, 1.68, 8.95], [-1.41, 4.13, 8.95], [2.87, 1.66, 9.01], [1.46, 0.85, 11.29], [2.87, 3.28, 11.29], [4.28, 0.85, 11.29], [-0.0, 3.31, 11.29], [1.42, 4.14, 13.61], [0.01, 1.68, 13.61], [-1.42, 4.13, 13.61], [2.87, 1.66, 13.6], [1.5, 0.82, 15.87], [2.83, 3.27, 15.86], [4.28, 0.89, 15.87], [0.0, 3.32, 15.74], [3.8, 0.02, 27.94], [4.76, 1.67, 26.21], [3.8, 0.01, 24.51], [2.87, 1.67, 21.52], [4.75, 1.62, 19.79], [2.87, 1.67, 17.94], [0.93, 1.67, 27.94], [1.89, 3.33, 26.21], [0.93, 1.67, 24.51], [-0.01, 3.33, 21.45], [1.97, 3.33, 19.79], [-0.0, 3.33, 18.2], [3.8, 3.33, 27.94], [1.89, 0.01, 26.21], [3.8, 3.33, 24.51], [-0.0, 0.01, 21.52], [1.88, 0.06, 19.79], [-0.0, 0.01, 17.93]], "relaxed_positions_A": [[1.52, 0.87, 6.73], [2.87, 3.21, 6.73], [4.21, 0.88, 6.72], [-0.0, 3.31, 6.62], [1.42, 4.13, 8.95], [0.0, 1.68, 8.95], [-1.41, 4.13, 8.95], [2.87, 1.66, 9.01], [1.46, 0.85, 11.29], [2.87, 3.28, 11.29], [4.28, 0.85, 11.29], [0.0, 3.31, 11.29], [1.43, 4.15, 13.62], [0.01, 1.66, 13.62], [-1.44, 4.14, 13.61], [2.87, 1.66, 13.6], [1.5, 0.82, 15.88], [2.82, 3.27, 15.88], [4.28, 0.9, 15.88], [0.0, 3.32, 15.73], [3.82, 0.01, 28.01], [4.78, 1.67, 26.28], [3.82, 0.01, 24.58], [2.86, 1.66, 21.53], [4.76, 1.63, 19.82], [2.87, 1.66, 17.93], [0.95, 1.67, 28.01], [1.91, 3.32, 26.28], [0.95, 1.67, 24.58], [-0.01, 3.32, 21.5], [1.95, 3.32, 19.82], [-0.01, 3.32, 18.19], [3.82, 3.32, 28.01], [1.91, 0.01, 26.28], [3.82, 3.32, 24.58], [-0.01, 0.01, 21.53], [1.89, 0.04, 19.82], [-0.0, 0.01, 17.91]], "largest_force_eV_per_A": 0.064}, "run_times": ["structure search with the learned potential PET-MAD and D3 (38 atoms): 90 s on 16 vCPUs (AMD EPYC).", "r²SCAN+rVV10 relaxation of a slab in our DFT code, 3 runs (18 to 38 atoms): 22 to 88 s each on 16 vCPUs (AMD EPYC, Intel Xeon).", "r²SCAN+rVV10 single point of a slab in our DFT code, 3 runs (18 to 38 atoms): 24 to 106 s each on 16 vCPUs (AMD EPYC)."]}